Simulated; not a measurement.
{"formula": "TlAg3F7", "space_group": "Cm", "property": "band gap", "method": {"name": "HSE06, without phonons or spin–orbit coupling", "program": "dft", "known_error": "We have no test on such magnets, and in our tests on 44 magnetic insulators of 3d metals HSE06 missed the measured gap by 0.7 eV on average."}, "notes": ["Spin–orbit coupling, which is left out, may narrow or close this gap.", "In our tests on 202 insulators with thallium, it took 0.15 eV off the gap in the median, and up to 1.0.", "HSE06 with spin–orbit coupling isn't set up here for magnets.", "Coordinates of k are in the reciprocal axes of the conventional cell.", "The remaining notes are on the crystal's structure and ground state.", "Without a U, r²SCAN can turn an insulating oxide or halide with moments into a metal.", "r²SCAN can give a metal moments that are too large, or that the real one lacks, and can choose the wrong order."], "caution": "The crystal's structure or ground state is in some doubt; see the notes after the results.", "structure": {"cell": {"a": 8.038, "b": 7.668, "c": 6.673, "beta": 127.16}, "sites": [["Tl", "2a", 0, 0, 0], ["Ag", "2a", 0.4961, 0, 0.0416], ["Ag", "4b", 0.4872, 0.2408, 0.5308], ["F", "2a", 0.0909, 0, 0.7247], ["F", "2a", 0.3556, 0, 0.2656], ["F", "2a", 0.6765, 0, 0.8744], ["F", "4b", 0.073, 0.2067, 0.272], ["F", "4b", 0.3807, 0.2594, 0.7737]], "relaxed_in": "r²SCAN", "starting_structure": "a calculated one from the Alexandria database"}, "values": {"band_gap_eV": 0.45, "gap_type": "direct", "valence_top_at": "zone-boundary point k = (0, 1, 0)", "conduction_bottom_at": "zone-boundary point k = (0, 1, 0)", "least_direct_gap_eV": 0.45, "band_gap_with_spin_orbit_eV": null, "sizes_of_the_largest_moments_within_atomic_spheres_μB": {"Ag": 0.32, "F": 0.13}}, "ground_state": {"method": "r²SCAN", "program": "dft", "energy_above_hull_meV_per_atom": 34, "band_gap_eV": 0.0, "band_gap_with_spin_orbit_eV": 0.0, "magnetic_order": "ferromagnetic", "kind_of_order_is_decided_in_this_method": false}, "notes_on_the_results": {"notes": ["Both edges belong to the minority spin.", "The conduction bands are as low at a point near k = (0.74, 0, 0.03), to within 0.01 eV.", "The remaining notes are on the crystal's structure and ground state.", "The magnetic order is undecided, since the lowest states are too close to rank with confidence.", "The ground state's Fermi level lies about 0.2 eV below a gap of about 0.6 eV, with 1 hole between them for every 11 atoms."]}, "run_times": {"this_property": ["HSE06 single point with band energies, 3 runs (11 atoms, 100 k-points, spin-polarised): from 76 s (bands at 6 k-points) to 2.4 min (bands at 14 k-points) on 16 vCPUs (Intel Xeon), summing to 5.4 min.", "PBEsol+U single point, 2 runs (11 atoms, 16 k-points, spin-polarised): 6 to 10 s each on 4 vCPUs (Intel Xeon).", "PBEsol+U search for the lowest filling of the orbitals (11 atoms, 16 k-points, spin-polarised, light settings): 37 s on 4 vCPUs (Intel Xeon).", "Together these used 90 vCPU-minutes."]}}